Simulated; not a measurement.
{"formula": "CsVOBr4", "space_group": "C2", "property": "refractive index and optical absorption", "method": {"name": "r²SCAN+rVV10 by independent particles, moved to HSE06's gap, without excitons, local fields, phonons or spin–orbit coupling", "program": "dft", "known_error": "In our tests on 54 crystals with direct gaps over 1.2 eV, it missed the refractive index measured below the gap by 3% on average, while Abbe numbers were about a quarter too high, and absorption near the edge was often only half the measured."}, "notes": ["The onsets share the error of HSE06's gap. We have no test on such crystals, and in our tests on other compounds of early transition metals HSE06 was usually wider than the measured gap, mostly an edge of absorption, by 0.4 to 1.0 eV.", "Coordinates of k are in the reciprocal axes of the conventional cell."], "caution": "Some of these results are doubtful; see the notes after them.", "structure": {"cell": {"a": 11.735, "b": 5.158, "c": 7.332, "beta": 109.31}, "sites": [["Cs", "2a", 0, 0, 0], ["V", "2b", 0, 0.3979, 0.5], ["O", "2b", 0, 0.0946, 0.5], ["Br", "4c", 0.1477, 0.5077, 0.3502], ["Br", "4c", 0.1558, 0.5015, 0.8102]], "relaxed_in": "r²SCAN+rVV10", "starting_structure": "a calculated one from the Open Quantum Materials Database"}, "values": {"refractive_index_at_long_wavelengths": 2.08, "electronic_permittivity": 4.31, "refractive_index_at_589_nm": 2.43, "refractive_index_at_589_nm_by_polarisation": {"along b": 1.95, "at 32° from c": 2.52, "at 13° from a": 2.75}, "birefringence_at_long_wavelengths": 0.335, "birefringence_at_589_nm": 0.792, "abbe_number": null, "onset_of_direct_absorption_at_1_per_μm_eV": 1.9, "onset_above_band_gap_eV": 0.03, "onset_of_direct_absorption_at_10_per_μm_eV": 2.37, "direct_absorption_at_589_nm_per_μm": 2.2, "efficiency_of_an_ideal_solar_cell_0.5_μm_thick_by_direct_absorption_percent": 23.5}, "ground_state": {"method": "r²SCAN+rVV10", "program": "dft", "energy_above_hull_meV_per_atom": 30, "magnetic_order": "none"}, "notes_on_the_results": {"notes": ["Every transition is moved up by 0.94 eV, which makes the least direct gap 1.87 eV, as in HSE06. That is also its band gap, to within 0.02 eV.", "The transition across r²SCAN+rVV10's least direct gap, at a point near k = (0.75, 0, 0), is weak: its Kane energy 2|p|²/m is 0.02 eV, as a mean over polarisations. No transition at that point up to 3.0 eV higher has a mean Kane energy of 1 eV.", "Some polarisation reaches 1 per μm at 1.87 eV, and each has done so by 2.21 eV. But they don't all reach it at once until 2.46 eV.", "Up to 9 eV, the mean ε₂, smoothed by 0.1 eV, has peaks of 5.3 at 2.5 eV, 3.7 at 4.4 eV, 4.6 at 6.2 eV and 3.5 at 7.5 eV.", "Light of 589 nm lies above the direct gap, so the index there is the real part of a complex one, which we haven't tested and which can change fast with the wavelength. The mean index doesn't rise from 656 nm to 486, where it is 2.39 and 2.29, so it has no Abbe number.", "Sunlight (AM1.5G) offers 17.9 mA/cm² above the band gap of 1.86 eV, of which a film 500 nm thick on a mirror, with no reflection at its front, absorbs 16.4. With only the radiative loss of a perfect absorber with that gap, a film's efficiency would be 23.5%. That is as uncertain as the absorption near the edge.", "The shift exceeds the gap that it corrects, so the strength of the absorption near the edge is uncertain.", "The remaining notes are on the crystal's structure and ground state.", "At its size, the gap in r²SCAN+rVV10 is typically 20 to 40% too narrow, by our tests, and can be under half the real one."]}, "run_times": {"this_property": ["HSE06 single point with band energies (7 atoms, 72 k-points, bands at 6 k-points): 21 s on 16 vCPUs (Intel Xeon).", "r²SCAN+rVV10 single point with independent-particle optics (7 atoms, 200 k-points, 100-point k-mesh for the optics, 71 bands, k·p interpolation between the k-points): 69 s on 4 vCPUs (Intel Xeon).", "r²SCAN+rVV10 single point with independent-particle optics (7 atoms, 200 k-points, 1 k-point for the optics, 17 empty bands): 58 s on 4 vCPUs (Intel Xeon).", "Together these used 14 vCPU-minutes."]}}